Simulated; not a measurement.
{"formula": "Ti2MnIr2CuAl2", "space_group": "P-4m2", "property": "optical response and colour of a metal", "method": {"name": "r²SCAN", "program": "dft", "known_error": "In our tests on 21 metals, its reflectance near 633 nm missed the measured one by 4 percentage points in the median, but by 19 to 28 in copper, TiN and AuAl₂, and in an earlier test by 38 in VN."}, "notes": ["The spectrum is that of independent particles, without local fields or spin–orbit coupling. The free electrons' damping isn't calculated, but taken as 0.1 eV. The transitions between bands are smeared by 0.1 eV, and their lifetimes, which would smooth peaks and dips, are left out.", "A reflectance is a flat surface's at normal incidence, and the colour is that of its mirror reflection in daylight. They and ε are means over polarisations. The film is free-standing and has that mean ε, and the sunlight is AM1.5G. The sphere is far smaller than the wavelength, and a value for a range is a mean over photon energy.", "The lowest plasmon is taken as the first energy at which ε₁ rises through zero with an ε₂ under 2, or under 5 if that zero is sharp. The strongest peak of energy loss can lie far higher. Over 8 eV ε₁ often grazes zero, so the plasmon can be many eV wide, and another zero could have counted. Its energy hasn't been tested against measurement."], "structure": {"cell": {"a": 4.23, "c": 6.072}, "sites": [["Ti", "2g", 0, 0.5, 0.2397], ["Mn", "1a", 0, 0, 0], ["Ir", "1b", 0.5, 0.5, 0], ["Ir", "1d", 0, 0, 0.5], ["Cu", "1c", 0.5, 0.5, 0.5], ["Al", "2g", 0, 0.5, 0.7526]], "relaxed_in": "r²SCAN", "starting_structure": "a calculated one from the Open Quantum Materials Database"}, "values": {"unscreened_plasma_energy_of_free_electrons_eV": 3.23, "least_unscreened_plasma_energy_over_polarisations_eV": 3.14, "polarisation_of_plasmon_and_onset": "none, as they are those of the mean ε", "lowest_plasmon_eV": 19.36, "interband_onset_eV": null, "reflectance_percent": {"450 nm": 53, "550 nm": 53, "633 nm": 50, "650 nm": 50}, "permittivity_at_633_nm": {"ε1": 17, "ε2": 21}, "interband_ε2": {"0.5 eV": 34, "0.75 eV": 30, "1 eV": 15, "1.25 eV": 16, "1.5 eV": 17, "2 eV": 21, "3 eV": 23, "5 eV": 12}, "colour_CIELAB": {"L*": 77, "a*": -2, "b*": -1, "C*": 2}, "sunlight_absorbed_by_an_opaque_piece_percent": 49, "daylight_through_a_10_nm_film_percent": 17, "width_of_hyperbolic_range_eV": 0.0, "absorption_of_a_small_sphere_in_water_um2_per_um3": {"400 to 700 nm": 8.5, "700 to 1350 nm": 4.3}, "mean_interband_ε2_from_800_to_2500_nm": 21}, "ground_state": {"method": "r²SCAN", "program": "dft", "energy_above_hull_meV_per_atom": 0, "magnetic_order": "none"}, "notes_on_the_results": {"notes": ["The free electrons' plasma energy is 3.23 eV (3.3 across c and 3.1 along c). The mean ε₁ first rises through zero at 0.88 eV, but with an ε₂ of 20 that is too damped to count as a plasmon. The lowest zero that is sharp, or has little loss, is the plasmon at 19.36 eV.", "Up to 8 eV, the mean ε₂ of the transitions between bands has a local peak of 26 at 2.4 eV. It is already over 1 at 0.3 eV, the lowest energy that is looked at, so no onset is given. A clear window, in which it stays under 1 just above the plasmon, is looked for only where the plasmon lies under 5 eV.", "Between 0.5 and 5 eV, a small sphere of it in water absorbs with its most prominent peak at 0.96 eV, where its cross-section for each volume is 5.0 μm² per μm³ and ε is 2.9 + 17i for the polarisation that absorbs most. By 5 eV that cross-section has risen further, to 43. The sphere's plasmon needs ε₁ near −3.5 and a small ε₂.", "From 3.21 eV to 3.50 eV, ε₁ is negative for one polarisation and positive for another, and that is the widest of several such stretches. But to count as hyperbolic it has to be larger in size than ε₂ in both, and no such range is 0.05 eV wide. Within that stretch it comes nearest at 3.24 eV, where ε is 0.38 + 18i across c and −0.54 + 23i along c."]}, "run_times": {"this_property": ["r²SCAN single point with independent-particle optics (8 atoms, 500 k-points, 110 bands, k·p interpolation between the k-points): 73 s on 4 vCPUs (AMD EPYC)."]}}